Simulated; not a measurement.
{"step": "Si• + NH₃ → Si–NH₂ + H", "site": "a dangling bond on Si, backed by two Si and one O", "place": "1.2 Å into the Si from interface 1, Si(001) under SiO₂", "stack": "SiO₂ on Si(001)", "series": ["a molecule that passivates one dangling bond and frees an H atom (at H133, a dangling bond on Si, backed by two Si and one O) in a stack of SiO₂ on Si(001), by the molecule", "the step X• + NH₃ → X–NH₂ + H (X is the site's own atom), at the dangling bonds in a stack of SiO₂ on Si(001)"], "model": "The clean cell has 258 atoms and is 12.2 × 12.2 Å in the plane. It repeats 18 Å of Si and 12 Å of amorphous SiO₂, with no vacuum. In the plane the Si has r²SCAN's lattice constant (a = 5.444 Å). The film is one small, fully bonded network of about 2.3 g/cm³, which stands in for the glass. The channel's atoms with one, two and three bonds to O number 2, 6 and 2 at interface 1, and 4, 5 and 2 at interface 2. The cell is one of 48 networks that were annealed by switching bonds under a model of springs, with six H atoms on chosen sorts of site. The learned potential PET-MAD relaxed the lowest, and r²SCAN chose among eight for a low energy, a clean gap, a small field in the channel and a usual density. The cell was aged until 47 anneals and pushes with PET-MAD proposed nothing that r²SCAN put 0.01 eV lower. r²SCAN then relaxed its atoms and its period. A real interface has many local structures, and this is only one.", "method": "Plane-wave PAW DFT in our DFT code, with waves that fade out about a cutoff of 510 eV and end at 561, the one k-point (¼, ¼, ¼) and 0.01 eV of Gaussian smearing. A model of springs sketched routes for this step, with its possible partners and the sides from which they meet. A learned potential followed those, and proposed 4 routes. The meta-GGA r²SCAN took a single point at each one's top, and relaxed the ends of each, with all atoms free in a fixed lattice. It ran a climbing-image nudged elastic band of five inner images on 2 of them, and the one with about the lowest top is given, with a preference for the named bonds and for low ends. That path's top came before one of its bonds broke, so it was run again for the part in which that breaks, which is the part given. The screened hybrid HSE06 then relaxed that route's ends and band again. The values in the double range-separated hybrid HISS and the long-range corrected hybrid LC-ωPBE are single points on HSE06's structures. The values in r²SCAN+rVV10 and the GGA RPBE are single points on r²SCAN's structures. The periodic images of each stage's fitted dipole are removed by this study's own model of layered dielectrics. Every functional's start, top and end were solved with a search for lower electronic states. This is one step at one site of one model, and another mechanism can be lower. The energies have no vibrations, tunnelling or temperature.", "known_errors": "Against 10 measured activation energies of H₂'s reaction with dangling bonds and of the H's loss, with zero-point terms, HSE06 was 0.35 eV off on average (16% of their size). That missed our marks, but beat predicting no change between like cases. The others' mean misses were: HISS 0.36 eV (17%), r²SCAN 0.39 eV (18%). At the Si and Ge of a channel, its barriers counted from H₂ in the gas were on average 0.33 eV too low (21%), and its energies to free an H atom 0.48 eV too high (18%). Some of the measured barriers count from H₂ dissolved in the oxide, which could move that first error by 0.1 eV (6%) either way. Those are all in Si, SiGe, SiC or SiO₂, and no other material's, passivant's or step's energy was checked. In 162 cases drawn at random, a wider search from another seed found a top over 0.1 eV lower in r²SCAN for 11, by up to 1.05 eV (65% of its barrier). In 124 cases, VASP's r²SCAN barrier on the same structures differed by 0.01 eV on average (0.9%). A site alone was relaxed once from the clean stack's structure, with no search for lower forms. ", "notes": ["In HSE06 and r²SCAN the step between the relaxed ends differs from its name, as Si128–N259 is bonded at both ends.", "In HSE06 and r²SCAN the H that is given off ends bonded to Si118, and not as a free atom.", "This is only the part of a route in which N259–H262 breaks, and its start is a well on that route. ", "In r²SCAN another route's end, with the products placed otherwise, lies 0.09 eV under this one's, so the barrier from there is that much higher.", "The two paths differ in whether Si106–Si118 changes, so some of the functionals' spread may come from that.", "In HSE06, HISS, LC-ωPBE, r²SCAN, r²SCAN+rVV10 and RPBE the start has an electron in the stack's own bands, or on atoms further from the site. Its energy then may depend on this thin cell, so no barrier or reaction energy uses it."], "conventions": "The reaction energy is the end's less the start's. Each is this route's own local minimum, with the reactants or the products side by side, and their lowest form can lie well under it. Atoms keep their numbers in the clean stack, but for added ones and the site's own H, which follow those, and z runs across the layers. Each near atom is given in one periodic image, so a bond may cross the cell's edge. An IAO charge is an atom's charge in our DFT code's intrinsic atomic orbitals.", "bonds_in_HSE06": {"broken": ["Si106–Si118", "N259–H262"], "formed": ["Si118–H262"]}, "paths": {"HSE06": {"distance_along_it_angstrom": [0.0, 0.87, 1.99, 2.77, 3.39, 3.98, 4.58], "uncorrected_energy_eV": [0.0, 0.08, 0.32, 1.35, 1.08, 1.0, 0.97], "lengths_angstrom": {"Si106–Si118": [2.42, 2.42, 2.43, 2.62, 2.65, 2.68, 2.74], "Si118–H262": [3.82, 3.37, 2.8, 1.9, 1.57, 1.56, 1.56], "Si128–N259": [1.89, 1.89, 1.9, 1.77, 1.69, 1.69, 1.69], "N259–H262": [1.03, 1.02, 1.03, 1.54, 2.23, 2.39, 2.49]}}, "r²SCAN": {"distance_along_it_angstrom": [0.0, 0.84, 1.93, 2.72, 3.52, 4.38, 4.48], "uncorrected_energy_eV": [0.0, 0.07, 0.3, 1.28, 0.96, 0.89, 0.89], "lengths_angstrom": {"Si118–H262": [3.81, 3.37, 2.81, 1.91, 1.57, 1.56, 1.56], "Si128–N259": [1.9, 1.9, 1.9, 1.78, 1.69, 1.69, 1.69], "N259–H262": [1.03, 1.02, 1.03, 1.52, 2.32, 2.49, 2.51]}}}, "hydrogen's_vibrations_in_r²SCAN": {"moving_atoms_with_all_others_held": ["H262"], "harmonic_modes_per_cm": {"start": [1127, 1242, 3201], "top": ["1055i", 804, 913], "end": [469, 630, 1746]}, "zero_point_energy_to_add_eV": {"barrier": {"H": -0.239, "D": -0.169}, "reverse_barrier": {"H": -0.07, "D": -0.049}, "reaction_energy": {"H": -0.169, "D": -0.12}}}, "electrons_in_HSE06": {"gap of Si, eV": 1.13, "start": {"iao_charges": {"N259": -0.71, "H260": 0.36, "H261": 0.36, "H262": 0.35, "Si128": 0.87}, "hirshfeld_spins": {"Si128": 0.03, "Si127": 0.02, "Si108": 0.02, "Si110": 0.02}}, "top": {"iao_charges": {"N259": -0.8, "H260": 0.33, "H261": 0.33, "H262": 0.07, "Si128": 0.95}, "hirshfeld_spins": {"H262": 0.15, "N259": 0.14, "Si106": 0.13, "Si118": 0.12}, "localised orbitals over the valence edge of Si": [{"eV": 0.61, "spin": "up", "filling": 1.0, "largest_shares": {"H262": 0.18, "Si106": 0.14, "N259": 0.09, "Si118": 0.07}}]}, "end": {"iao_charges": {"N259": -0.93, "H260": 0.32, "H261": 0.32, "H262": -0.09, "Si128": 0.99}, "hirshfeld_spins": {"Si106": 0.27, "H262": 0.1, "Si118": 0.1, "Si129": 0.09}, "localised orbitals over the valence edge of Si": [{"eV": 0.88, "spin": "down", "filling": 0.0, "largest_shares": {"H262": 0.11, "Si129": 0.08, "Si118": 0.07}}]}}, "ends_in_HSE06": {"start": [{"atom": "N259", "bonds_angstrom": {"H261": 1.022, "H260": 1.022, "H262": 1.026, "Si128": 1.894}, "bond_angles_degrees": [106.2, 106.8, 107.4, 108.9, 109.6, 117.3]}, {"atom": "H260", "bonds_angstrom": {"N259": 1.022}}, {"atom": "H261", "bonds_angstrom": {"N259": 1.022}}, {"atom": "H262", "bonds_angstrom": {"N259": 1.026}}, {"atom": "Si128", "bonds_angstrom": {"O181": 1.623, "N259": 1.894, "Si112": 2.31, "Si117": 2.313}, "bond_angles_degrees": [95.1, 107.9, 109.7, 112.1, 112.8, 117.0]}], "end": [{"atom": "N259", "bonds_angstrom": {"H260": 1.005, "H261": 1.007, "Si128": 1.693}, "bond_angles_degrees": [111.6, 119.2, 122.3]}, {"atom": "H260", "bonds_angstrom": {"N259": 1.005}}, {"atom": "H261", "bonds_angstrom": {"N259": 1.007}}, {"atom": "H262", "bonds_angstrom": {"Si118": 1.556}}, {"atom": "Si128", "bonds_angstrom": {"O181": 1.632, "N259": 1.693, "Si112": 2.323, "Si117": 2.336}, "bond_angles_degrees": [102.4, 103.2, 110.3, 112.0, 112.1, 115.8]}]}, "near_atoms_in_HSE06_angstrom": {"start": {"H262": [1.23, -0.09, 1.19], "N259": [1.55, -1.06, 1.23], "Si118": [-1.37, 1.27, -1.25], "H260": [0.88, -1.58, 1.8], "H261": [2.43, -1.06, 1.74], "Si129": [2.45, -0.15], "Si128": [1.79, -1.95, -0.43], "O216": [0.75, 1.95, 1.4], "Si117": [-0.19, -2.23, -1.59], "Si108": [-0.69, -0.35, -2.84], "Si124": [-2.98, -0.08, 0.0], "Si127": [-2.09, -2.36, -0.22], "O239": [-1.58, -3.12, 1.17], "O181": [2.24, -3.36, 0.24], "Si112": [3.59, -1.12, -1.6], "O221": [-0.52, 0.34, 4.11], "Si153": [1.15, 3.01, 2.58], "Si106": [-1.95, 3.11, -2.72], "O213": [2.07, -0.24, 4.15], "O199": [0.22, -2.13, 4.11], "Si162": [0.59, -0.67, 4.7], "O222": [2.22, 2.27, 3.49], "O256": [4.86, 1.21], "Si107": [0.47, -4.11, -2.88], "Si151": [3.02, 1.09, 4.21], "O255": [-0.66, -4.45, 3.2], "Si123": [5.44, -1.02, -0.18], "Si130": [2.75, -4.88, -0.14], "O247": [4.42, 0.85, 3.45], "Si166": [5.23, 0.96, 2.05]}, "top, those over 0.1 Å from the start": {"H262": [0.0, 0.0, 0.0], "N259": [1.03, -0.81, 0.8], "Si118": [-1.17, 1.07, -1.04], "H260": [0.43, -1.27, 1.48], "H261": [1.62, -0.14, 1.28], "Si129": [0.43, 2.51, -0.07], "Si128": [1.69, -1.91, -0.42], "O216": [0.84, 2.08, 1.46], "Si117": [-0.2, -2.33, -1.68], "Si153": [1.21, 3.11, 2.66], "Si106": [-1.88, 3.01, -2.65], "O222": [2.31, 2.35, 3.55]}, "end, those over 0.1 Å from the start": {"H262": [-0.24, 0.14, -0.28], "N259": [1.6, -0.87, 1.06], "Si118": [-1.22, 1.07, -1.05], "H260": [0.72, -0.75, 1.53], "H261": [2.38, -0.76, 1.7], "Si129": [2.54, -0.07], "Si128": [1.78, -1.88, -0.29], "O216": [0.7, 2.1, 1.47], "O239": [-1.68, -3.09, 1.19], "O181": [2.23, -3.39, 0.13], "Si153": [1.17, 3.1, 2.65]}}, "other_routes_in_r²SCAN": ["Its top lies 0.03 eV over the given one's, and in it Si128–N259 doesn't change as named."], "run_times": ["r²SCAN relaxation in our DFT code (258 atoms): 66 s on 16 vCPUs (AMD EPYC).", "r²SCAN single point with a search for lower states in our DFT code, 2 runs (257 to 258 atoms): 119 to 183 s each on 16 vCPUs (AMD EPYC).", "sketches of the reaction's routes from a model of springs: 5 s on 2 vCPUs (AMD EPYC).", "searches for saddles and their ends with a learned potential, and not DFT (261 atoms): 83 s on one shared H100.", "r²SCAN single point in our DFT code, 4 runs (261 atoms): 70 to 109 s each on 16 vCPUs (AMD EPYC).", "r²SCAN relaxation of a reaction's end in our DFT code, 13 runs (257 to 261 atoms): 109 to 702 s each on 16 vCPUs (AMD EPYC, Intel Xeon).", "r²SCAN elastic band in our DFT code, 3 runs (261 atoms): 2,166 to 2,356 s each on 32 vCPUs (AMD EPYC, Intel Xeon).", "r²SCAN single point with a search for lower states in our DFT code, 3 runs (261 atoms): 13 to 14 s each on one H100.", "HSE06 relaxation in our DFT code (258 atoms): 20 s on one H100.", "HSE06 single point with a search for lower states in our DFT code, 2 runs (257 to 258 atoms): 34 s each on one H200.", "HSE06 relaxation of a reaction's end in our DFT code, 2 runs (261 atoms): 21 to 28 s each on one H100.", "HSE06 elastic band in our DFT code (261 atoms): 220 s on one H100.", "HSE06 single point with a search for lower states in our DFT code, 3 runs (261 atoms): 38 to 40 s each on one H100.", "HSE06 relaxation of a reaction's end in our DFT code (257 atoms): 23 s on one H200.", "HISS single point with a search for lower states in our DFT code, 3 runs (261 atoms): 51 to 57 s each on one H100.", "HISS single point with a search for lower states in our DFT code, 2 runs (257 to 258 atoms): 53 to 60 s each on one H200.", "RPBE single point with a search for lower states in our DFT code, 3 runs (261 atoms): 12 to 21 s each on one H100.", "RPBE single point with a search for lower states in our DFT code, 2 runs (257 to 258 atoms): 65 to 99 s each on 16 vCPUs (AMD EPYC).", "r²SCAN+rVV10 single point with a search for lower states in our DFT code, 3 runs (261 atoms): 14 to 21 s each on one H100.", "r²SCAN+rVV10 single point with a search for lower states in our DFT code, 2 runs (257 to 258 atoms): 100 to 143 s each on 16 vCPUs (AMD EPYC).", "LC-ωPBE single point with a search for lower states in our DFT code, 3 runs (261 atoms): 99 to 156 s each on one H100.", "LC-ωPBE single point with a search for lower states in our DFT code, 2 runs (257 to 258 atoms): 83 to 87 s each on one H200.", "r²SCAN displacements of hydrogen in our DFT code, 3 runs (261 atoms): 347 to 572 s each on 16 vCPUs (AMD EPYC, Intel Xeon)."]}